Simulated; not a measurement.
{"series": "Core levels of the products of the adsorption of the hydrides of Si, P, S and Cl on hydroxylated monoclinic HfO₂(-111), with 2.3 terminal OH, 2.3 bridging OH and 2.3 H₂O per nm²", "what_changes": "the element", "about": "These values are gathered from the members' own records, and the series may have further members that aren't given here. A pair of members is compared in the methods that have both. The methods disagree on it if two put it in opposite orders, each by more than any stated margin, and it's otherwise too close to tell if one is within that margin. Signs are counted likewise. A percentage is null where the mean size is within the margin. Agreement between methods doesn't show that they're right.", "quantities": [{"quantity": "shift of the named atom's line from the free molecule's, in eV", "methods_and_checks": ["Plane-wave PAW DFT in VASP 6.6.1, as the difference of total energies with and without a core hole, corrected on a surface for the hole's periodic images. Each functional takes the same structure, which r²SCAN+rVV10 in our DFT code relaxed, mostly from a learned potential's proposal. Each element's binding energies are tied to one measured line, so the functionals' agreement on their size shows little, and it's their changes between members that test them. The runs have a frozen core, and on our test molecules r²SCAN's 2p shifts of Al, Si, P and S were on average 6 to 7% larger than all-electron PySCF's, by up to 0.6 eV, and some metals' were off by as large a share or more. A small shift whose initial- and final-state parts nearly cancel can be off by a larger one. A member with unlike atoms of an element gives the sort that its note names. Unless the quantity names an element, that atom can be of another element from one member to the next, as the one that binds comes first. Outside metals each face has its own zero, its vacuum level, so a change of binding energy between faces includes that of their potentials, and spectra wouldn't show it as it stands. Members can differ in their site and coverage, and their own records have the known errors."], "members": [{"member": "H2S", "note": "2p3/2 of S in SH, bonded to H, and to Hf of the surface; counted from free H2S's S bonded to 2 H; its sort is unchecked against measurements", "r²SCAN": -3.87, "HSE06": -3.86, "PBEsol": -3.8}, {"member": "HCl", "note": "2p3/2 of Cl, bonded to Hf of the surface; counted from free HCl's Cl bonded to H; its sort is unchecked against measurements", "r²SCAN": -4.02, "HSE06": -4.03, "PBEsol": -3.96}], "agreement": {"margin": 0.1, "all methods": {"on_each_member's_sign": {"agree": 2, "disagree": 0}, "on_each_pair's_order": {"agree": 1, "disagree": 0}}, "HSE06 against r²SCAN": {"on_each_member's_sign": {"agree": 2, "disagree": 0}, "on_each_pair's_order": {"agree": 1, "disagree": 0}, "mean_difference": 0.0, "mean_absolute_difference_as_percent_of_the_mean_size": 0.3, "mean_absolute_difference_in_changes_between_members_as_percent_of_their_mean_size": 13.3}, "PBEsol against r²SCAN": {"on_each_member's_sign": {"agree": 2, "disagree": 0}, "on_each_pair's_order": {"agree": 1, "disagree": 0}, "mean_difference": 0.065, "mean_absolute_difference_as_percent_of_the_mean_size": 1.6, "mean_absolute_difference_in_changes_between_members_as_percent_of_their_mean_size": 6.7}}}, {"quantity": "shift from the substrate's own line, of a surface atom that the species has changed, in eV", "methods_and_checks": ["Plane-wave PAW DFT in VASP 6.6.1, as the difference of total energies with and without a core hole, corrected on a surface for the hole's periodic images. Each functional takes the same structure, which r²SCAN+rVV10 in our DFT code relaxed, mostly from a learned potential's proposal. Each element's binding energies are tied to one measured line, so the functionals' agreement on their size shows little, and it's their changes between members that test them. The runs have a frozen core, and on our test molecules r²SCAN's 2p shifts of Al, Si, P and S were on average 6 to 7% larger than all-electron PySCF's, by up to 0.6 eV, and some metals' were off by as large a share or more. A small shift whose initial- and final-state parts nearly cancel can be off by a larger one. A member with unlike atoms of an element gives the sort that its note names. Unless the quantity names an element, that atom can be of another element from one member to the next, as the one that binds comes first. Outside metals each face has its own zero, its vacuum level, so a change of binding energy between faces includes that of their potentials, and spectra wouldn't show it as it stands. Members can differ in their site and coverage, and their own records have the known errors."], "members": [{"member": "H2S", "note": "4f7/2 of surface Hf bonded to 6 O, and to S of the species; its sort is unchecked against measurements", "r²SCAN": 0.15, "HSE06": 0.17, "PBEsol": 0.14}, {"member": "HCl", "note": "4f7/2 of surface Hf bonded to 6 O, and to Cl of the species; its sort is unchecked against measurements", "r²SCAN": 0.23, "HSE06": 0.25, "PBEsol": 0.22}], "agreement": {"margin": 0.1, "all methods": {"on_each_member's_sign": {"agree": 2, "disagree": 0}, "on_each_pair's_order": {"agree": 0, "disagree": 0, "too_close_to_tell": 1}}, "HSE06 against r²SCAN": {"on_each_member's_sign": {"agree": 2, "disagree": 0}, "on_each_pair's_order": {"agree": 0, "disagree": 0, "too_close_to_tell": 1}, "mean_difference": 0.02, "mean_absolute_difference_as_percent_of_the_mean_size": 10.5, "mean_absolute_difference_in_changes_between_members_as_percent_of_their_mean_size": null}, "PBEsol against r²SCAN": {"on_each_member's_sign": {"agree": 2, "disagree": 0}, "on_each_pair's_order": {"agree": 0, "disagree": 0, "too_close_to_tell": 1}, "mean_difference": -0.01, "mean_absolute_difference_as_percent_of_the_mean_size": 5.3, "mean_absolute_difference_in_changes_between_members_as_percent_of_their_mean_size": null}}}]}